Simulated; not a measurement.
{"step": "SiH2Cl2* → SiHCl2* + H*", "covered_by": "Si*, 18 in the cell, or 14.5 a nm²", "face": "tetragonal WSi₂(112)", "about": "Part of a network of reactions for the thermal atomic layer deposition of WSi2 on itself. The slab was cut from the crystal at rev-vdW-DF2's lattice (a = 3.226, c = 7.858 Å), and is 8.4 Å thick, with its lowest 57% of atoms held and Si outermost. In rev-vdW-DF2 it had the lowest surface energy of 19 endings of 9 low-index faces that aren't polar, each in its smallest cell, at chemical potentials midway between those of the film's equilibria with its two neighbouring solids. In rev-vdW-DF2's tests of this slab with Cl, CO and an adatom, a finer k-mesh than the energies' moved an energy of adsorption by up to 0.005 eV (0.3%), a wider cell (where the site was the same) by 0.04 eV (2.4%), and more held layers by 0.09 eV (5.5%), where the percentages are of those energies' mean size. Its outer atoms shift off their symmetric places, in patterns that lie within 0.02 eV a cell of one another. The film is taken to be this form of the crystal, though it may grow in another, or be amorphous.", "method": "Plane-wave PAW DFT in our DFT code. rev-vdW-DF2 made the structures and vibrations, from starts that learned potentials proposed, and r²SCAN+rVV10, optB88-vdW and RPBE are single points on those structures. optB88-vdW is close kin to rev-vdW-DF2, so their agreement shows little. RPBE has no dispersion, so it binds large fragments too weakly, to the slab and to each other. A star marks what is adsorbed. Energies are electronic, with no zero-point energy unless they say so. PET-MAD ran with D3 dispersion. The slab is W24Si60, with its lowest 48 atoms held, in a cell of 1.24 nm² by 27.5 Å, with a dipole correction. Its k-mesh is 2×2 shifted for structures and 3×3 for energies, which are extrapolated from a Gaussian smearing of 0.2 eV. Each energy had a search for lower electronic states. rev-vdW-DF2's also tested for a magnet, and the other methods have spin only where it found one. In a bond or a structure the slab's atoms are marked (s) and the layer's (l), and z is from the slab's highest atom under the layer alone. Atoms count as bonded within 1.22 times the sum of their covalent radii plus 0.1 Å, and hollows of different stacking aren't told apart. Wavenumbers are with the slab held still, so by the reduced mass the stretch of a bond to one of its atoms is too low, by up to about half where that atom is much the lighter. The layer is held still too, so the stretch of a heavy atom's bond to one of its light atoms can be several times too low. The layer serves as the surface. Its atoms stay near their places in the lowest arrangement found in which all touch the slab, and none of the slab's moves by over about 1.8 Å. Each energy is taken against that layer alone. Whatever the equation names is added to the whole layer. Whether such a layer would form, or last at a process's temperature, isn't tested here. Each reactant and product is at its lowest found, in a cell of its own with the whole layer. But SiH2Cl2* was sought by landing the free molecule, so a lower form may lie behind a barrier. A path may pass through such a form, and the values still count from the given one.", "the_layer_alone_in_rev-vdW-DF2": {"copies_by_their_bonds": {"Si to 1 Si": 7, "Si to 2 Si and 1 W": 6, "Si to 2 Si": 2, "Si to 1 Si and 1 W": 1, "Si to 3 Si and 1 W": 1, "Si to 3 Si": 1}, "contacts_of_bonding_length_between_copies": {"Si–Si": 27}, "it_rebuilds_the_face": "It moves atoms of the slab by up to about 1.4 Å."}, "search": "The learned potential PET-MAD began 18 scans and 40 guesses with the bonds half made, and refined the lowest. DFT tried 2 of its lowest paths, and a lower one may exist. Moves between sites are taken to be faster than the step.", "known_errors": ["Against 15 barriers of small molecules on Ru, Rh, Ir and NiAl, derived from measurements (three are those of functionals that match molecular beams, one of them RPBE), the mean absolute error was 0.41 eV (46% of the mean size) in rev-vdW-DF2, 0.50 (55%) in r²SCAN+rVV10, 0.35 (39%) in optB88-vdW and 0.16 (18%) in RPBE. On average rev-vdW-DF2 put the 7 from the gas 0.56 eV (77%) too low, the 5 splittings on the surface 0.29 eV (31%) too low and the 3 recombinations 0.28 eV (22%) too high. In rev-vdW-DF2, 29 differences between them of over 0.2 eV (0.87 on average) were 58% off, and 86% had the right sign. So rev-vdW-DF2 missed our pass mark (0.2 eV and 25%, with differences under 50% off and 85% right in sign). RPBE met it. Trends between faces are barely tested. No measured case had a halogen, a precursor or a large ligand, or was on Mo or a silicide.", "That check is of clean faces. Among spectators only two values were checked, water's binding among O on Ru and CO's barrier to burning among O on Rh (with 0.44 of a layer, against the measured 0.5), and the mean absolute error was 0.18 eV (20% of the mean size) in rev-vdW-DF2, 0.33 (37%) in r²SCAN+rVV10, 0.18 (21%) in optB88-vdW and 0.27 (30%) in RPBE. These are too few for a pass.", "A lower arrangement may exist. A fragment that is no step's reactant has seldom had such a start.", "Of 161 random states and tops on covered faces, a search twice as long from another seed found one lower by over 0.1 eV for 29 (18%), by 1.12 eV at most, and only a higher one for 25. It found one for 1 of the 2 that had none.", "In 14 random cases with no spin in the narrower cells, VASP's r²SCAN+rVV10 gave the saddles' heights over their two ends within 0.008 eV of this program's on average (1.0% of their mean size), and 0.04 eV at worst."], "outcome": "The top is a saddle that was converged on DFT's forces, with a negative curvature along its mode. DFT relaxations from its two sides gave the structures before and after it. Those could stop at 0.05 eV/Å, so either may be a shelf and no true minimum.", "top_above_the_reactants_eV": {"covered": {"rev-vdW-DF2": 0.32, "r²SCAN+rVV10": 0.37, "optB88-vdW": 0.34, "RPBE": 0.49, "range": "0.17 eV, 45% of their mean size (0.05 eV without RPBE)"}, "clean": {"rev-vdW-DF2": 0.25, "r²SCAN+rVV10": 0.3, "optB88-vdW": 0.33, "RPBE": 0.31}}, "top_above_the_free_molecule_eV": {"clean": {"rev-vdW-DF2": -0.13, "r²SCAN+rVV10": -0.09, "optB88-vdW": -0.13, "RPBE": 0.49}}, "top_above_the_products_eV": {"clean": {"rev-vdW-DF2": 1.5, "r²SCAN+rVV10": 1.72, "optB88-vdW": 1.56, "RPBE": 1.53}}, "reaction_energy_eV": {"clean": {"rev-vdW-DF2": -1.25, "r²SCAN+rVV10": -1.42, "optB88-vdW": -1.23, "RPBE": -1.22}}, "rates": {"about": "By transition-state theory, at kT/h over the highest in free energy of the top and the two sides, with no tunnelling, diffusion or count of equivalent paths. Where two fragments meet, a constant is per site, and is to be multiplied by both coverages. The adsorbate's atoms vibrate harmonically on a rigid slab, with imaginary modes and those under 50 cm⁻¹ raised to that, which understates the entropy of what is loosely bound. They leave out the layer's own vibrations and the entropy of its arrangements.", "°C": [200, 300, 400], "forward": {"rev-vdW-DF2_zero_point_change_to_the_top_eV": -0.06, "rev-vdW-DF2_prefactor_over_the_top_at_300_°C_per_s": "3.4e+11", "log10_rate_constant_per_s": {"rev-vdW-DF2": [8.7, 9.2, 9.6], "r²SCAN+rVV10": [8.2, 8.8, 9.2], "optB88-vdW": [8.5, 9.1, 9.4], "RPBE": [6.9, 7.7, 8.3], "range": [1.8, 1.5, 1.3], "range_without_RPBE": [0.5, 0.4, 0.4]}}, "from_the_gas": {"about": "Of an ideal gas that is trapped at every collision, and then either leaves or takes this step, on 15 sites a nm².", "collisions_per_site_and_s_at_10_Pa": [8000.0, 7300.0, 6700.0], "log10_chance_per_collision": {"rev-vdW-DF2": [-1.3, -1.6, -1.9], "r²SCAN+rVV10": [-1.5, -1.8, -2.0], "optB88-vdW": [-0.6, -1.0, -1.3], "RPBE": [-9.1, -8.1, -7.4], "range": [8.5, 7.1, 6.1], "range_without_RPBE": [0.9, 0.8, 0.7]}}}, "in_rev-vdW-DF2": {"apart": {"SiH2Cl2*": "no bond to the slab", "SiHCl2*": "Si to 1 Si", "H*": "H to 1 Si"}, "along_the_path": {"before": {"eV_against_the_top_on_the_structures_mesh": -0.32, "parting_Si2–H3_Å": 1.49, "bonded": "no bond to the slab"}, "top": {"eV_against_the_top_on_the_structures_mesh": 0.0, "parting_Si2–H3_Å": 1.61, "bonded": "Si to 1 Si; H to 1 Si"}, "after": {"eV_against_the_top_on_the_structures_mesh": -0.49, "parting_Si2–H3_Å": 2.49, "bonded": "Si to 1 Si; H to 1 Si"}}, "at_the_top": {"bonds_to_the_slab_Å": {"Si2–Si(l)": [2.72], "H3–Si(l)": [1.74]}, "own_bonds_Å": {"Cl1–Si2": 2.1, "Si2–H3": 1.61, "Si2–H4": 1.49, "Si2–Cl5": 2.07}, "bader_charge_e": -0.29, "bader_charges_e": {"Cl1": -0.74, "Si2": 2.43, "H3": -0.64, "H4": -0.61, "Cl5": -0.74}, "work_function_eV": {"the_layer_alone": 4.77, "with_it": 5.13}, "wavenumbers_cm-1": "69i 22 37 54 103 163 246 417 513 569 594 751 797 1491 2121"}}, "notes": ["SiH2Cl2* is taken as it lands from the gas, with no full bond from its Si to the slab. A form with one may be much lower, and may be the one in which it lands on another face."], "doubts": ["Some of these results are doubtful; see the notes after them."], "notes_on_the_results": {"doubts": ["SiH2Cl2* moves an atom of the slab or the layer by 1.25 Å, so it doesn't simply lie on the face as that was cut.", "In rev-vdW-DF2 3 of 6 starts of SiH2Cl2* didn't stay as they were. The lowest of those moved an atom of the surface by 1.8 Å, 0.36 eV above the given state.", "In rev-vdW-DF2 2 of 4 starts of SiHCl2* didn't stay as they were. The lowest of those moved an atom of the surface by 1.8 Å, 0.28 eV above the given state.", "In rev-vdW-DF2 1 of 5 starts of SiHCl2* on the clean face didn't stay as they were. The lowest of those became SiCl2* + H*, 0.32 eV below the given state, which may be short-lived.", "H* moves an atom of the slab or the layer by 1.5 Å, so it doesn't simply lie on the face as that was cut."]}, "run_times": ["a search for a fragment's layers with the learned potential PET-MAD (113 atoms): 3,032 s on 16 vCPUs (AMD EPYC).", "anneals by molecular dynamics, and relaxations with a learned potential, and not DFT (102 atoms): 103 s on one shared H100.", "relaxations with a learned potential, and not DFT (102 atoms): 2 s on one shared H100.", "rev-vdW-DF2 relaxation of a slab in our DFT code, 5 runs (102 atoms): 54 to 123 s each on 16 vCPUs (AMD EPYC).", "rev-vdW-DF2 single point on a slab in our DFT code, with a search for lower electronic states, 4 runs (102 to 107 atoms): 28 to 459 s each on 16 vCPUs (AMD EPYC, Intel Xeon).", "a search for a fragment's poses with the learned potential PET-MAD (107 atoms): 823 s on 16 vCPUs (AMD EPYC).", "a search for a step's saddles with the learned potential PET-MAD, 2 runs (107 atoms): 2,066 to 2,121 s each on 16 vCPUs (Intel Xeon).", "rev-vdW-DF2 search for a saddle and its ends in our DFT code, with the learned potential PET-MAD choosing the steps (107 atoms): 597 s on 16 vCPUs (AMD EPYC).", "r²SCAN+rVV10 single point on a slab in our DFT code, with a search for lower electronic states, 2 runs (102 to 107 atoms): 116 to 154 s each on 16 vCPUs (AMD EPYC).", "optB88-vdW single point on a slab in our DFT code, with a search for lower electronic states, 2 runs (102 to 107 atoms): 45 to 112 s each on 16 vCPUs (AMD EPYC, Intel Xeon).", "RPBE single point on a slab in our DFT code, with a search for lower electronic states, 2 runs (102 to 107 atoms): 37 to 51 s each on 16 vCPUs (AMD EPYC).", "rev-vdW-DF2 force constants of an adsorbate by finite differences in our DFT code (107 atoms): 1,117 s on 16 vCPUs (Intel Xeon)."]}